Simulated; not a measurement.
{"formula": "Y3CBi", "space_group": "P4/mbm", "property": "Bader charges", "method": {"name": "r²SCAN, with Bader's analysis of the density", "program": "our DFT code", "known_error": "In our tests on over 100 crystals, our DFT code's and VASP's mean charges of an element differed by 0.01 e in the median, and by about 0.3 e at most, in perchlorates, where our DFT code's match a calculation with all the electrons."}, "notes": ["A Bader charge is not an oxidation state: in a salt it's usually smaller, and in an alloy it also counts how the atoms share the space.", "Our own script averages the atoms' charges, and gives any maximum of the density on a bond between two like atoms of a non-metal or metalloid to those atoms.", "Electrons between the atoms, as in an electride, count as an atom's unless the density has a maximum there.", "The values leave out spin–orbit coupling."], "structure": {"cell": {"a": 6.936, "c": 4.938}, "sites": [["Y", "2a", 0, 0, 0], ["Y", "4h", 0.2255, 0.7255, 0.5], ["C", "2b", 0, 0, 0.5], ["Bi", "2d", 0, 0.5, 0]], "relaxed_in": "r²SCAN", "starting_structure": "a calculated one from the Alexandria database"}, "values": {"mean_charges_e": {"Y": 1.51, "C": -2.42, "Bi": -2.1}, "mean_basin_volumes_Å3": {"Y": 17.5, "C": 20.0, "Bi": 46.2}}, "ground_state": {"method": "r²SCAN", "program": "our DFT code", "energy_above_hull_meV_per_atom": 19, "magnetic_order": "none"}, "notes_on_the_results": {"notes": ["The remaining notes are on the crystal's structure and ground state.", "The crystal lies 19 meV per atom above another structure of this formula, one from OQMD in space group Cmmm."]}, "run_times": {"this_property": ["Our DFT code, r²SCAN single point with Bader charges (10 atoms, 350 k-points): 31 s on 4 vCPUs (Intel Xeon)."]}}